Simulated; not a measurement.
{"formula": "Sr6Ga2N", "space_group": "P2_1/c", "property": "magnetic ground state among collinear orders", "method": {"name": "r²SCAN", "program": "dft", "known_error": "On metals with no moment on V to Ni or in an f shell in our tests, it told rightly whether a magnet has a net moment or is an antiferromagnet in 4 of 7, gave moments to 7 of 18 that have no magnetic order, and made weak magnets' moments several times too large. Its competing phases and elements may have used any of our builds. Put on one zero, their energies agreed within 0.13 meV per atom in nine of ten, but about one magnetic run in fifty ended in another state."}, "notes": ["The moments are spins alone, and a site's is that within a sphere whose radius is about 0.4 of its atom's shortest bond."], "caution": "Some of these results are doubtful; see the notes after them.", "values": {"magnetic_order": "antiferromagnetic", "kind_of_order_is_decided_in_this_method": false, "net_moment_μB_per_formula_unit": 0.0, "site_moments_μB": {"Ga": [0.29, -0.29]}, "list_of_orders": [{"order": "the ground state's order (spins opposed in all of the Ga–Ga pairs at 5.06 Å and 1/3 at 5.54 Å)", "energy_meV_per_magnetic_atom": -36}, {"order": "spins opposed in none of the Ga–Ga pairs at 5.06 Å and all at 5.54 Å (0.2 μB on Ga)", "energy_meV_per_magnetic_atom": -11.6}, {"order": "parallel spins", "energy_meV_per_magnetic_atom": 0}, {"order": "spins opposed in all of the Ga–Ga pairs at 5.06 Å and none at 5.54 Å", "energy_meV_per_magnetic_atom": 42}]}, "structure": {"cell": {"a": 7.263, "b": 7.701, "c": 13.111, "beta": 123.34}, "sites": [["Sr", "4e", 0.1439, 0.0205, 0.231], ["Sr", "4e", 0.219, 0.7135, 0.0413], ["Sr", "4e", 0.3325, 0.1816, 0.0423], ["Ga", "4e", 0.2719, 0.0662, 0.7478], ["N", "2a", 0, 0, 0]], "relaxed_in": "r²SCAN", "starting_structure": "a calculated one from the Alexandria database"}, "ground_state": {"method": "r²SCAN", "program": "dft", "energy_above_hull_meV_per_atom": 14}, "notes_on_the_results": {"notes": ["By their coarse meshes of k-points, the list's energies can be several meV off.", "The magnetic order is undecided, since the lowest states are too close to rank with confidence. One of them has a net moment of 1.0 μB per formula unit, and the values are for another. Spins are opposed in all of the Ga–Ga pairs at 5.06 Å and in 1/3 at 5.54 Å. The spins form (1 0 −2) layers 2.7 to 3.3 Å apart, two up and two down. DFT often gives a metal weak moments that the real one lacks, so this one's may not be real.", "This is the lowest state found from 20 collinear starts. The list's distances and energies, per Ga, are from rougher runs with fewer k-points, on one structure close to the final one. With the two compared states relaxed and with the full k-points, this state lies 0.8 meV per Ga below parallel spins. The list leaves out further states, from +45 up."]}}